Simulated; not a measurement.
{"formula": "Ce3Pd5Si", "space_group": "Imma", "property": "a calculation that gave no result", "of": {"calculation": "small strains"}, "method": {"name": "small strains, for the crystal as relaxed in r²SCAN", "program": "The DFT code for the ground state"}, "notes": ["The remaining notes are on the crystal's structure and ground state.", "r²SCAN leaves the 4f electron of trivalent Ce at the Fermi level, which can make an insulator a metal. A partly filled 4f shell has several states in r²SCAN, and a calculation can end in one that is up to 0.1 eV per atom above the lowest.", "r²SCAN can give a metal moments that are too large, or that the real one lacks, and can choose the wrong order."], "caution": "The crystal's structure or ground state is in some doubt; see the notes after the results.", "structure": {"cell": {"a": 7.351, "b": 13.103, "c": 7.594}, "sites": [["Ce", "4e", 0, 0.25, 0.6281], ["Ce", "8h", 0, 0.0495, 0.272], ["Pd", "4c", 0.25, 0.25, 0.25], ["Pd", "16j", 0.1993, 0.1059, 0.9379], ["Si", "4e", 0, 0.25, 0.0339]], "relaxed_in": "r²SCAN", "starting_structure": "a measured one from the Crystallography Open Database"}, "ground_state": {"method": "r²SCAN", "program": "dft", "energy_above_hull_meV_per_atom": 0, "magnetic_order": "ferromagnetic", "kind_of_order_is_decided_in_this_method": false}, "notes_on_the_results": {"notes": ["A strained cell's electrons did not reach self-consistency.", "The remaining notes are on the crystal's structure and ground state.", "The magnetic order is undecided, since an order that lay near or below parallel spins in rougher runs has no final run on this structure."]}, "run_times": {"this_calculation": ["r²SCAN relaxation in a fixed cell for the elastic constants, with its SCF unconverged, 36 runs (36 atoms, 100 k-points, spin-polarised): from 26 min to 2.2 h on 16 vCPUs, summing to 35 h.", "r²SCAN relaxation in a fixed cell for the elastic constants, 2 runs (36 atoms, 100 k-points, spin-polarised): 49 min (6 steps) and 90 min (5 steps) on 16 vCPUs.", "Together these used 599 vCPU-hours."]}}